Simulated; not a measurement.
{"formula": "Te2Se", "space_group": "P6_3mc", "property": "doping limits", "method": {"name": "r²SCAN+rVV10 supercells of the charged native defects, at one k-point, corrected for their size, and set against HSE06's band edges", "program": "VASP 6.6.1, with our DFT code for the band edges and the permittivity, and pydefect 0.10.1 for the correction", "known_error": "Where two crystals' limits differed by 0.75 eV or more, the one with the lower value had reached the higher measured carrier density in 26 of 26 p-type pairs, mostly against three oxides, and 36 of 47 n-type ones, and in wide gaps the limits can be too hopeful by 0.7 eV or more."}, "notes": ["A limit is the Fermi level at which the first of these native defects costs nothing, and says nothing of whether a dopant dissolves or is shallow.", "The remaining notes are on the crystal's structure and ground state.", "Without spin–orbit coupling, a narrow gap in r²SCAN+rVV10 of a compound of Sb, Te, Hg or Tl can be too wide as well as too narrow.", "With spin–orbit coupling a gap in r²SCAN+rVV10 is usually too narrow, so it needn't be nearer the real one than the gap without."], "values": {"host_band_gap_eV": 0.8, "p_type_limit_above_valence_band_eV": 0.39, "n_type_limit_below_conduction_band_eV": null, "growth_for_these_limits": "the only one that competing phases leave"}, "structure": {"cell": {"a": 4.07, "c": 12.738}, "sites": [["Te", "2a", 0, 0, 0], ["Te", "2b", "1/3", "2/3", 0.1472], ["Se", "2b", "1/3", "2/3", 0.7738]], "relaxed_in": "r²SCAN+rVV10", "starting_structure": "a calculated one from the Open Quantum Materials Database"}, "ground_state": {"method": "r²SCAN+rVV10", "program": "our DFT code", "energy_above_hull_meV_per_atom": 56, "magnetic_order": "none"}, "notes_on_the_results": {"notes": ["The limits are from vacancies of Te and Se; interstitial Te and Se; the antisites Te on Se and Se on Te. Net charges are in brackets, with any spin. The elements' usual charges are no guide here, so each is taken with its electrons paired at growing charges of both signs, up to one that is too great for it, and beyond 4 only as far as its ions' full charges lead. Unpaired electrons are tried where one of those states has a level for them. A listed state needn't be the defect's stable one anywhere in the gap, and at a high charge may include carriers that the host traps beside it. A defect that rebuilds its bonds in a way that wasn't calculated may cost less, which would make a limit too hopeful. The supercell has 48 atoms, and its images lie 10.8 Å apart. There, at one mean-value k-point, away from Γ, VASP relaxed 118 defect structures with PBEsol, and then, with r²SCAN+rVV10, each defect's best at each charge that it held. A relaxation stops, often at its first step in the second functional, once it is predicted to gain under 4 meV more in the first or 8 meV in the second, and that gain is counted. One that runs out of steps may have up to 50 meV left. The size correction (after Kumagai and Oba) uses a static permittivity of 18 to 194 by axis.", "Aligned by the mean electrostatic potential, HSE06's valence-band top lies 0.12 eV below r²SCAN+rVV10's, and its conduction-band bottom 0.07 eV above r²SCAN+rVV10's, whose gap is 0.60 eV with the supercell's settings. These values leave out spin–orbit coupling, which narrows the ground state's gap by 0.31 eV. The chemical potentials are bounded by the crystal's competing phases, calculated in our DFT code with r²SCAN+rVV10 at 0 K. Any lower form of its own formula is ignored. These energies put the crystal 47 meV per atom above its competing phases of other formulas, so it is taken as level with them, which narrows the chemical potentials' range or fixes them.", "p-type limit: 0.39 eV, counted from the valence-band top into the gap. With the Fermi level there, interstitial Te (6+) costs nothing. This is with chemical potentials, counted from the elements at 0 K, of 0.00 eV for Te and −0.03 eV for Se, in equilibrium with elemental Te and solid TeSe from the Materials Project.", "In that growth, with the Fermi level at the valence-band top, the formation energies, in the order in which the donors would pin it, are −2.32 eV for interstitial Te (6+), −1.35 eV for interstitial Te (4+), −1.07 eV for interstitial Se (4+), −0.76 eV for the Te vacancy (4+), −0.26 eV for the Se vacancy (2+), −0.34 eV for interstitial Te (3+, spin 1/2), 0.07 eV for the Te vacancy (2+), 0.26 eV for interstitial Se (2+), 0.38 eV for interstitial Te (2+) and 0.35 eV for the Se vacancy (+, spin 1/2). Interstitial Te (6+) has 3 Se at 2.78 to 2.98 Å and 3 Te at 2.88 to 2.96 Å, and one Se atom has moved 0.9 Å off its site.", "n-type limit: not settled, since the whole cell rearranged around the Te vacancy (6−), interstitial Te (4−), interstitial Se (4−), Se on Te (6−) and Se on Te (8−), which might pin first. The structures that did settle put it at 0.12 eV or more, counted from the conduction-band bottom into the gap. With the Fermi level at that value, Se on Te (4−) costs nothing. This is in the same growth.", "In that growth, with the Fermi level at the conduction-band bottom, the formation energies, in the order in which the acceptors would pin it, are −0.50 eV for Se on Te (4−), 0.24 eV for the Te vacancy (4−), 0.33 eV for the Te vacancy (3−, spin 1/2), 0.35 eV for the Te vacancy (2−), 0.44 eV for Se on Te (2−), 0.81 eV for the Se vacancy (3−, spin 1/2), 0.72 eV for interstitial Se (2−), 0.84 eV for the Se vacancy (2−), 0.61 eV for the Te vacancy (−, spin 1/2), 0.90 eV for the Se vacancy (−, spin 1/2) and 1.16 eV for interstitial Se (−, spin 1/2). For interstitial Te (2−) there is only a rough estimate from PBEsol, by which it would pin the Fermi level later. Se on Te (4−) has 2 Te at 2.75 Å and 3 Se at 2.75 to 3.24 Å, where Te had 3 Se at 2.85 Å and 3 Te at 3.01 Å (of which 1 Te is now 3.66 Å away), and 2 Te atoms have moved 0.7 to 0.8 Å off their sites.", "The Te vacancy (3+), the Se vacancy (4+), interstitial Te (5+), interstitial Se (3+), Te on Se (2+), Te on Se (+), Se on Te (2+) and Se on Te (+) are left out, since each doesn't hold that charge here, and takes electrons from the valence band or from distant atoms. The Se vacancy (4−), Te on Se (2−), Te on Se (−), Se on Te (−) and Se on Te (3−) are left out, since each doesn't hold that charge here, and gives electrons to the conduction band or to distant atoms. Whether a defect holds a charge was tested only in PBEsol or r²SCAN, so a state that is left out might be held with the Fermi level between r²SCAN's band edge and HSE06's. A hole or an electron in a wide orbital that is made of a band's own states is taken to move with that band's edge from r²SCAN to HSE06. The formation energies above include that change, which is 0.15 eV for the Te vacancy (4−), 0.15 eV for the Se vacancy (2−), 0.07 eV for the Se vacancy (−, spin 1/2), 0.15 eV for the Se vacancy (3−, spin 1/2) and 0.15 eV for Se on Te (2−).", "The remaining notes are on the crystal's structure and ground state.", "The crystal's relaxation began in space group Cmc2_1 with 6 atoms in the primitive cell, and ended within 0.03 Å of the higher symmetry of space group P6_3mc.", "The crystal lies 56 meV per atom above another structure of this formula, one from our own calculations in space group C2, whose strongest bonds, judged by their lengths, form chains."]}, "run_times": {"this_property": ["Our DFT code, r²SCAN single point, 2 runs (6 atoms): 11 s (48 k-points) and 18 s (243 k-points) on 4 vCPUs (AMD EPYC).", "Our DFT code, r²SCAN single point with band energies, 4 runs (6 atoms, 128 k-points): from 14 s (bands at 10 k-points) to 35 s (bands at 147 k-points) on 4 vCPUs (AMD EPYC), summing to 93 s.", "Our DFT code, HSE06 single point with band energies (6 atoms, 96 k-points, bands at 9 k-points): 2.6 min on 16 vCPUs (AMD EPYC).", "Our DFT code, r²SCAN single point with band energies (6 atoms, 96 k-points, bands at 4 k-points): 12 s on 4 vCPUs (AMD EPYC).", "Our DFT code, r²SCAN DFPT Γ-point phonons, permittivity and Born charges with their ground state (6 atoms, 243 k-points, 784-point k-mesh for the density and further k-points of its own for the field's response): 1.7 min on 16 vCPUs (AMD EPYC).", "pydefect, finite-size charge corrections, 141 runs: 2 to 4 s each on 4 vCPUs, summing to 7.0 min.", "Its runs, timed or not, include those on the perfect crystal, and any on an element, but not those behind its hull of competing phases."]}}